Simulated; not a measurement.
{"formula": "Fe2TiSi", "space_group": "P4/mmm", "property": "optical response and colour of a metal", "method": {"name": "r²SCAN", "program": "dft", "known_error": "In our tests on 21 metals, its reflectance near 633 nm missed the measured one by 4 percentage points in the median, but by 19 to 28 in copper, TiN and AuAl₂, and in an earlier test by 38 in VN."}, "notes": ["The spectrum is that of independent particles, without local fields or spin–orbit coupling. The free electrons' damping isn't calculated, but taken as 0.1 eV. The transitions between bands are smeared by 0.1 eV, and their lifetimes, which would smooth peaks and dips, are left out.", "A reflectance is a flat surface's at normal incidence, and the colour is that of its mirror reflection in daylight. They and ε are means over polarisations. The film is free-standing and has that mean ε, and the sunlight is AM1.5G. The sphere is far smaller than the wavelength, and a value for a range is a mean over photon energy.", "The remaining notes are on the crystal's structure and ground state.", "r²SCAN puts the magnetic metals Cr, Fe and Co too low in energy beside many of their compounds, so one that has been made can seem unstable, most of all where that element is among its competing phases."], "caution": "Some of these results are doubtful; see the notes after them.", "structure": {"cell": {"a": 3.951, "c": 2.893}, "sites": [["Fe", "2e", 0, 0.5, 0.5], ["Ti", "1a", 0, 0, 0], ["Si", "1c", 0.5, 0.5, 0]], "relaxed_in": "r²SCAN", "starting_structure": "a calculated one from the Open Quantum Materials Database"}, "values": {"unscreened_plasma_energy_of_free_electrons_eV": null, "polarisation_of_plasmon_and_onset": "none, as they are those of the mean ε", "lowest_plasmon_eV": null, "interband_onset_eV": null, "reflectance_percent": {"450 nm": 59, "550 nm": 52, "633 nm": 52, "650 nm": 52}, "permittivity_at_633_nm": {"ε1": 23, "ε2": 24}, "interband_ε2": {"0.5 eV": 5.6, "0.75 eV": 6.5, "1 eV": 22, "1.25 eV": 20, "1.5 eV": 19, "2 eV": 24, "3 eV": 26, "5 eV": 11}, "colour_CIELAB": {"L*": 78, "a*": 1, "b*": -5, "C*": 5}, "sunlight_absorbed_by_an_opaque_piece_percent": 47, "daylight_through_a_10_nm_film_percent": 15, "width_of_hyperbolic_range_eV": 0.0, "absorption_of_a_small_sphere_in_water_um2_per_um3": {"400 to 700 nm": 6.2, "700 to 1350 nm": 2.1}, "mean_interband_ε2_from_800_to_2500_nm": 15}, "ground_state": {"method": "r²SCAN", "program": "dft", "energy_above_hull_meV_per_atom": 114, "magnetic_order": "none"}, "notes_on_the_results": {"notes": ["In this method it is a semimetal, whose few free carriers depend on how the Fermi level is smeared. Their plasma energy comes out about 0.8 eV, which is too rough to count as a value, and the plasmon gets none either.", "Up to 8 eV, the mean ε₂ of the transitions between bands has a local peak of 35 at 2.7 eV. It is already over 1 at 0.3 eV, the lowest energy that is looked at, so no onset is given.", "At 633 nm, depending on the polarisation, it reflects 54% across c and 48% along c, a contrast of 6 points.", "The absorption of a small sphere of it in water has no strong, clear peak between 0.5 and 5 eV, but rises to 44 μm² per μm³ by 5 eV. The sphere's plasmon needs ε₁ near −3.5 and a small ε₂.", "From 4.82 eV to 5.52 eV, ε₁ is negative for one polarisation and positive for another, and that is the widest of several such stretches. But to count as hyperbolic it has to be larger in size than ε₂ in both, and no such range is 0.05 eV wide. Within that stretch it comes nearest at 5.00 eV, where ε is −2.6 + 12i across c and 2.2 + 9.7i along c.", "The remaining notes are on the crystal's structure and ground state.", "The crystal lies 114 meV per atom above another structure of this formula, one from the Materials Project in space group Fm-3m.", "The ground state's bands, in r²SCAN, touch or overlap only slightly, and that functional can close a real gap."]}, "run_times": {"this_property": ["r²SCAN single point with independent-particle optics (4 atoms, 1,296 k-points, 648-point k-mesh for the optics, 55 bands, k·p interpolation between the k-points): 37 s on 4 vCPUs (Intel Xeon)."]}}